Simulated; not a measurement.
{"formula": "V3Sn", "space_group": "Pm-3n", "property": "relaxed structure and ground state", "method": {"name": "RPBE", "program": "dft", "in_general": "The crystal is relaxed with density functional theory in a plane-wave PAW code, using RPBE, a GGA functional, with spin. DFT starts from a learned potential's guess (PET-MAD or PET-OMat) where that lies near the starting structure, and from the starting structure too where the guess goes far. A few collinear magnetic orders are tried wherever a moment survives, and the relaxation keeps the starting symmetry unless such an order lowers it. All this is at 0 K, for perfectly ordered crystals, without zero-point energy, spin–orbit coupling, a Hubbard U or long-range dispersion forces."}, "structure": {"cell": {"a": 5}, "sites": [["V", "6c", 0.25, 0, 0.5], ["Sn", "2a", 0, 0, 0]], "relaxed_in": "RPBE", "starting_structure": "a measured one from the Crystallography Open Database", "before_relaxation": {"space_group": "Pm-3n", "cell": {"a": 4.97}, "sites": [["V", "6c", 0.25, 0, 0.5], ["Sn", "2a", 0, 0, 0]]}}, "values": {"volume_Å3_per_atom": 15.63, "density_g_per_cm3": 7.21, "formation_energy_eV_per_atom": -0.048, "band_gap_eV": 0.0, "magnetic_order": "none"}, "measured": ["Measured at an unlisted temperature: a = 4.970 Å (Kanematsu, Transactions of the Japan Institute of Metals, 1986; COD 1540204). The relaxed volume is 1.8% larger."], "notes_on_the_results": {"notes": ["Relaxed V₃Sn: space group Pm-3n, 8 atoms in the primitive cell, 15.63 Å³ per atom, 7.21 g/cm³", "Neighbours: V has 10 V (2 at 2.50 and 8 at 3.06 Å) and 4 Sn at 2.80 Å. Sn has 12 V at 2.80 Å [icosahedron].", "Formation energy: −0.048 eV per atom, from bcc V (space group Im-3m) and grey Sn (space group Fd-3m).", "Magnetism: no moments. No lower state came from starting with parallel or opposed spins. The first, coarse run had moments, which died in the relaxation.", "Band gap (RPBE): none, so it is a metal. The density of states at the Fermi level, averaged over about 0.1 eV, is 1.71 per eV per atom."]}, "run_times": {"this_calculation": ["RPBE single point, 11 runs: from 3 s (8 atoms, 256 k-points, light settings) to 16 s (16 atoms, 128 k-points, spin-polarised, light settings) on 4 vCPUs (AMD EPYC), summing to 87 s.", "RPBE relaxation, 2 runs (8 atoms, 500 k-points, spin-polarised, 5 steps): 20 to 21 s each on 4 vCPUs (AMD EPYC).", "RPBE single point with band energies (8 atoms, 500 k-points, bands at 100 k-points): 10 s on 4 vCPUs (AMD EPYC).", "Together these used 9.2 vCPU-minutes."]}}